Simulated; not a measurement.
{"formula": "Pb2CrF7", "space_group": "P2_1/c", "property": "orbital make-up of the electronic states", "method": {"name": "r²SCAN+U (U = 1 eV on Cr), with Löwdin's projections of the states", "program": "our DFT code", "known_error": "In our tests on eleven compounds of Cr to Ni, VASP's U, which acts on other orbitals than our DFT code's, gave the d states 1 to 9 points more of the valence edge, in one made the lowest empty state another band's, and moved the d states' centre up by up to 0.4 eV and the anion's p down by up to 0.6 in the five where those were compared, while another choice of orbitals often changes a share by 10 to 60% of itself."}, "notes": ["Our DFT code projects the states on free atoms' orbitals, made orthogonal by Löwdin's method, and our own script averages over energy, so counts and shares are approximate.", "A shell's centre is the mean energy of the middle 80% of its filled states, over all its element's atoms, and its marks are the means around their 10% and 90% points. Its count includes its share of the bonds, so a formally empty shell has one too.", "What a shell has below the lowest energy that is counted, as in the 2s bands of N, O and F, is left out, so its count can be short.", "Energies are from the valence-band top, and states are counted down to −12 eV, or −17 for Pb 6s. A shell may have gaps between its marks, so its centre is a mean and needn't be a level. Weight in a distant band can pull a mark far out, and the centre too.", "The U lowers the filled states of the shell that it acts on and raises the empty ones, so these figures depend on its size.", "The shares of the highest filled and the lowest empty state are means over any states that are degenerate with them. Those within 0.3 eV can differ, since a flatter band nearby can outweigh that state.", "The rest of the states lies in shells that aren't named, such as most elements' outer s, or in no orbital, as between the atoms. Most metals' empty p shells aren't projected on, so their neighbours' counts and shares take in part of that weight.", "These states are calculated without spin–orbit coupling, which would split Pb 6p.", "The remaining notes are on the crystal's structure and ground state.", "In our tests on five chlorides and bromides, the gap in r²SCAN with a U was up to 1.5 eV too narrow. We have tested no fluoride, whose gap may be several eV too narrow.", "With spin–orbit coupling a gap in r²SCAN+U is usually too narrow, so it needn't be nearer the real one than the gap without.", "r²SCAN+U can choose the wrong magnetic order, or give one to a crystal that really has none."], "caution": "The crystal's structure or ground state is in some doubt; see the notes after the results.", "values": {"filled_shells": {"Pb 6s": {"electrons_per_atom": 1.9, "centre_eV": -5.19, "lower_mark_eV": -7.4, "upper_mark_eV": -1.3}, "Pb 6p": {"electrons_per_atom": 0.6, "centre_eV": -4.26, "lower_mark_eV": -5.3, "upper_mark_eV": -2.0}, "Cr 3d": {"electrons_per_atom": 3.9, "centre_eV": -2.17, "lower_mark_eV": -5.2, "upper_mark_eV": -0.2}, "F 2p": {"electrons_per_atom": 5.6, "centre_eV": -3.71, "lower_mark_eV": -5.3, "upper_mark_eV": -2.3}}, "shares_within_0.3_eV_of_the_valence_band_top_percent": {"Cr 3d": 60, "F 2p": 33, "Pb 6s": 4, "Pb 6p": 1, "the rest": 3}, "shares_within_0.3_eV_of_the_conduction_band_bottom_percent": {"Cr 3d": 64, "Pb 6p": 13, "F 2p": 13, "the rest": 9}, "shares_of_the_highest_filled_state_percent": {"Cr 3d": 55, "F 2p": 37, "Pb 6s": 5, "the rest": 3}, "shares_of_the_lowest_empty_state_percent": {"Cr 3d": 59, "Pb 6p": 19, "F 2p": 11, "Pb 6s": 1, "the rest": 10}, "other_spins_edge_below_the_valence_band_top_eV": 1.02, "other_spins_edge_above_the_conduction_band_bottom_eV": 0.71, "top_and_bottom_have_opposite_spins": false}, "structure": {"cell": {"a": 5.47, "b": 11.262, "c": 9.47, "beta": 91.2}, "sites": [["Pb", "4e", 0.2181, 0.1896, 0.0558], ["Pb", "4e", 0.241, 0.5606, 0.1376], ["Cr", "4e", 0.3008, 0.6329, 0.7055], ["F", "4e", 0.04, 0.7403, 0.7566], ["F", "4e", 0.0862, 0.0022, 0.1964], ["F", "4e", 0.1178, 0.1125, 0.505], ["F", "4e", 0.2103, 0.674, 0.5161], ["F", "4e", 0.4029, 0.5952, 0.8948], ["F", "4e", 0.4421, 0.0352, 0.8565], ["F", "4e", 0.471, 0.2368, 0.288]], "relaxed_in": "r²SCAN+U (U = 1 eV on Cr)", "starting_structure": "a measured one from the Crystallography Open Database"}, "ground_state": {"method": "r²SCAN+U", "program": "our DFT code", "energy_above_hull_meV_per_atom": 0, "magnetic_order": "ferromagnetic", "kind_of_order_is_decided_in_this_method": false}, "notes_on_the_results": {"notes": ["The remaining notes are on the crystal's structure and ground state.", "The magnetic order is undecided, since the lowest states are too close to rank with confidence.", "The gap depends on the order: in r²SCAN+U and on the same k-points, another state, with opposed spins and no net moment, has a gap that is 0.18 eV wider.", "The ground state's band edges weren't searched for again with spin–orbit coupling, so its gap with that may be too wide."]}, "run_times": {"this_property": ["Our DFT code, r²SCAN+U single point with density of states (40 atoms, 45 k-points, 300-point k-mesh for the density of states, spin-polarised): 5.8 min on 16 vCPUs (AMD EPYC)."]}}